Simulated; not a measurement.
{"material": "amorphous Zr₇₅Al₁₃Si₁₂ oxide", "nominal_atomic_percent": {"Al": 4.43, "O": 65.93, "Si": 4.09, "Zr": 25.55}, "how_its_cells_were_made": "The learned potential PET-MAD-S 1.6 cooled 6 melts of about 99 atoms (starting temperature 3300 to 4100 K) at 73 to 91 K/ps, with its pressure corrected to DFT's, to 45% of their starting temperature, and then to 300 K in a few ps. VASP, in r²SCAN+rVV10 without spin, then relaxed each glass's atoms and volume at 0 K. Springs kept the hot anions from pairing. So fast a quench leaves more disorder than a real glass has, and the composition may really crystallise or unmix.", "cell": "Number 5 of 6. One cell's values scatter about the glass's.", "atoms_in_the_cell": {"Al": 4, "O": 66, "Si": 4, "Zr": 26}, "structure": {"method": "A learned potential's quench, last relaxed in r²SCAN+rVV10 by our DFT code.", "cubic_cell_side_angstrom": 10.736, "positions_angstrom": {"Al": [[6.75, 10.32, 7.56], [10.63, 6.45, 10.22], [10.63, 10.07, 4.13], [8.44, 6.91, 1.43]], "O": [[9.16, 6.07, 9.32], [6.48, 5.86, 9.94], [3.02, 1.04, 2.21], [10.34, 0.94, 8.63], [2.41, 10.34, 5.77], [2.66, 3.64, 0.81], [6.26, 4.48, 3.13], [5.95, 1.32, 7.31], [5.53, 7.2, 3.51], [6.22, 3.34, 9.12], [5.19, 2.3, 1.01], [2.96, 7.64, 3.07], [0.67, 1.1, 4.7], [8.74, 2.09, 5.62], [4.91, 8.95, 1.27], [5.58, 7.01, 7.75], [1.94, 8.24, 0.74], [8.23, 2.59, 0.12], [0.36, 5.83, 3.13], [4.3, 5.98, 1.59], [6.35, 2.07, 4.86], [2.86, 2.03, 6.28], [3.03, 5.11, 7.43], [7.26, 5.02, 7.55], [3.65, 5.49, 4.28], [5.05, 9.8, 7.74], [2.55, 10.55, 0.1], [0.19, 8.94, 8.91], [8.37, 6.52, 3.15], [3.93, 10.08, 3.82], [1.21, 7.45, 5.25], [8.39, 5.16, 1.01], [7.92, 7.32, 5.65], [10.05, 8.38, 3.59], [9.59, 10.52, 0.46], [1.05, 4.74, 5.86], [0.27, 2.44, 6.89], [3.07, 2.71, 9.09], [8.73, 3.09, 8.17], [5.12, 3.87, 6.52], [4.0, 2.69, 4.12], [9.91, 3.23, 2.92], [9.11, 4.71, 4.88], [10.03, 6.63, 6.88], [4.06, 8.21, 9.39], [2.3, 10.7, 8.26], [10.28, 9.92, 5.9], [9.44, 0.3, 3.24], [10.01, 7.48, 0.82], [4.76, 8.27, 5.84], [0.33, 3.62, 9.21], [1.27, 6.49, 9.1], [1.66, 3.28, 3.9], [7.61, 2.09, 2.69], [7.12, 7.97, 0.95], [2.84, 8.03, 7.27], [4.68, 0.85, 9.72], [0.79, 5.3, 0.51], [7.14, 10.1, 5.8], [1.4, 9.61, 3.22], [6.87, 10.68, 0.77], [7.84, 8.81, 8.24], [3.94, 5.53, 9.8], [6.87, 9.65, 3.15], [0.48, 2.17, 1.09], [7.64, 0.46, 8.86]], "Si": [[4.49, 8.24, 7.65], [4.16, 6.47, 3.11], [6.48, 9.36, 1.58], [10.25, 2.57, 8.33]], "Zr": [[3.07, 9.7, 1.92], [8.23, 4.48, 2.99], [5.16, 5.03, 8.22], [7.82, 0.78, 4.42], [3.92, 1.13, 7.84], [2.71, 1.11, 4.25], [1.0, 3.9, 2.02], [7.96, 4.39, 9.78], [1.37, 6.41, 7.03], [8.12, 6.88, 7.66], [5.61, 2.7, 2.98], [0.77, 7.62, 2.35], [6.52, 1.51, 10.25], [3.32, 1.76, 0.27], [5.05, 6.98, 0.05], [2.16, 4.51, 9.73], [9.3, 10.03, 9.38], [7.0, 2.93, 6.71], [2.91, 8.62, 5.02], [0.79, 0.4, 6.79], [9.83, 6.7, 4.79], [3.14, 4.02, 5.55], [10.59, 3.21, 5.01], [6.49, 8.37, 4.75], [2.11, 9.03, 9.52], [9.41, 1.48, 1.51]]}}, "density": {"method": "The volume that VASP's r²SCAN+rVV10 gave after the learned potential's quench.", "known_error": "It was 4% from the measured density (root mean square) in 45 oxide glasses and dense films.", "g_per_cm3": 4.9}, "thermal_conductivity": {"method": "Calculated by the harmonic theory of Allen and Feldman, in r²SCAN+rVV10 without spin, by our plane-wave PAW DFT code. That relaxed the cell's atoms again at its volume, to 0.003 eV/Å, and found its force constants by perturbation theory, at 500 eV and Γ. They were interpolated to 4×4×4 wavevectors, with the long-ranged forces of the Born charges. A mode's diffusivity sums its couplings to the others by the heat flux, and we gave that sum's delta function a Gaussian's standard deviation of 1.2 meV, which is four spacings of the lower half of the modes. The modes have Bose–Einstein statistics, and the structure is frozen at every temperature. Anharmonicity, the long free paths of sound waves, any electrons' heat and a film's interfaces are left out.", "known_error": "It usually reads low, and it failed its check on films. For about 55 bulk oxide glasses at room temperature, it gave a median 0.8 of the measured value, and 0.65 to 1.1 for eight in ten. About a quarter of those were measured as diffusivities, which we multiplied by our own heat capacities. For 19 oxide and nitride films the median was 0.8 too, but that range was 0.5 to 1.6, and it predicted the changes between one laboratory's films no better than assuming none. In–Zn and In–Ga–Zn oxides read 0.45 to 0.75, and no oxide of Hf or Zr could be checked. Other temperatures are nearly unchecked, and the cold values can be much lower still, as Si₃N₄'s was at 100 K.", "at_300_k_w_per_m_k": 1.02, "along_x_y_and_z_at_300_k_w_per_m_k": [0.994, 0.983, 1.08], "by_temperature_w_per_m_k": {"100 K": 0.495, "150 K": 0.7, "200 K": 0.846, "250 K": 0.948, "300 K": 1.02, "400 K": 1.11, "500 K": 1.16, "600 K": 1.19}}, "dielectric_response": {"method": "Perturbation theory in r²SCAN+rVV10 by our DFT code, on a shifted 2×2×2 mesh, with the ions' part from the harmonic modes at Γ. One soft mode can dominate that part in a cell.", "known_error": "These weren't themselves checked against measurements. In 356 oxide cells both constants were a median 2% above those of a method in VASP, whose static constant erred by about 25% against measured oxides. That one was 1.6 to 1.8 times too high for five of nine films with much La or Zr, and only 0.4 to 0.6 of the four highest measured constants, those of Nb₂O₅, SrTa₂O₆, LaLuO₃ and a bismuth borate.", "electronic_dielectric_constant": 4.19, "static_dielectric_constant": 19.5, "mean_born_charges_e": {"Al": 3.06, "O": -2.39, "Si": 3.81, "Zr": 5.0}}, "run_times": ["r²SCAN+rVV10 relaxation, perturbation theory with a field and Allen–Feldman sums in our DFT code (100 atoms): 512 s on 16 vCPUs (AMD EPYC)."]}